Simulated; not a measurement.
{"material": "amorphous Fe₅₇B₂₅Hf₁₈", "nominal_atomic_percent": {"B": 25.0, "Fe": 57.0, "Hf": 18.0}, "how_its_cells_were_made": "The learned potential PET-OMat-S 1.0 cooled 4 melts of about 100 atoms (starting temperature 3700 to 4300 K) at 100 to 120 K/ps, with its pressure corrected to DFT's, to 45% of their starting temperature, and then to 300 K in a few ps. VASP, in r²SCAN at one k-point, with collinear spin from a ferromagnetic start, then relaxed each glass's atoms and volume at 0 K. So fast a quench leaves more disorder than a real glass has, and the composition may really crystallise or unmix.", "cell": "Number 4 of 4. One cell's values scatter about the glass's.", "atoms_in_the_cell": {"B": 26, "Fe": 58, "Hf": 18}, "structure": {"method": "A learned potential's quench, relaxed in r²SCAN by VASP.", "cubic_cell_side_angstrom": 10.604, "positions_angstrom": {"B": [[9.72, 0.5, 0.95], [0.0, 9.62, 8.8], [0.56, 5.93, 0.05], [4.31, 6.62, 5.98], [8.44, 8.43, 2.7], [5.06, 1.31, 2.83], [6.37, 0.1, 2.78], [4.36, 7.11, 0.59], [7.44, 4.48, 9.05], [9.79, 9.64, 10.44], [1.4, 8.63, 1.19], [1.67, 8.43, 8.75], [4.13, 8.33, 6.6], [2.31, 8.8, 10.31], [5.17, 8.67, 0.24], [4.85, 9.42, 7.73], [0.93, 4.43, 2.95], [6.09, 3.54, 0.78], [1.04, 9.22, 7.3], [6.2, 5.23, 7.99], [7.38, 0.16, 8.73], [2.9, 1.33, 8.94], [3.84, 5.74, 10.0], [8.33, 10.29, 5.41], [8.45, 1.6, 0.69], [8.37, 5.22, 5.72]], "Fe": [[4.19, 5.74, 7.92], [7.03, 2.11, 9.68], [3.05, 3.46, 9.03], [0.27, 7.95, 10.24], [0.59, 7.87, 5.47], [9.27, 0.64, 9.37], [10.14, 9.28, 1.78], [1.65, 8.93, 3.18], [9.14, 3.16, 5.75], [5.08, 10.56, 1.22], [9.29, 5.71, 9.77], [2.22, 4.16, 7.06], [6.41, 5.8, 5.99], [7.12, 3.49, 7.12], [4.51, 9.99, 3.64], [2.85, 0.93, 2.67], [4.7, 5.11, 1.23], [3.14, 3.98, 3.06], [9.88, 9.31, 4.18], [3.46, 8.04, 4.53], [3.94, 1.72, 4.61], [2.36, 7.42, 6.96], [8.11, 5.92, 7.74], [0.69, 4.05, 9.47], [3.46, 8.91, 1.5], [6.02, 9.46, 9.24], [7.93, 6.67, 3.84], [0.44, 0.64, 2.91], [3.31, 6.58, 2.53], [5.37, 4.01, 9.43], [5.76, 8.0, 5.18], [2.35, 6.92, 0.43], [9.83, 1.03, 5.11], [8.21, 3.64, 0.26], [9.78, 9.89, 6.83], [1.37, 2.62, 1.84], [5.38, 3.42, 2.99], [8.23, 1.23, 7.18], [3.87, 7.93, 9.12], [4.53, 10.34, 5.89], [8.72, 7.38, 0.91], [5.06, 5.77, 3.97], [2.95, 1.85, 6.8], [9.11, 3.31, 8.5], [10.23, 4.58, 1.25], [7.18, 4.17, 4.46], [1.83, 6.06, 8.9], [10.56, 7.53, 7.87], [7.19, 9.37, 4.06], [10.27, 2.41, 0.15], [2.86, 10.1, 7.81], [2.1, 4.67, 0.9], [6.8, 1.91, 1.79], [8.54, 0.29, 2.95], [5.98, 7.52, 7.56], [9.88, 5.01, 4.27], [6.84, 9.85, 6.82], [3.91, 10.29, 9.89]], "Hf": [[0.56, 1.55, 7.78], [2.16, 5.74, 4.83], [5.23, 1.33, 7.97], [1.26, 2.78, 4.75], [6.38, 6.59, 10.05], [8.38, 8.48, 8.83], [7.44, 5.15, 2.04], [8.47, 7.73, 5.94], [4.59, 3.89, 5.96], [0.21, 6.8, 2.48], [1.38, 0.3, 0.11], [5.84, 7.82, 2.41], [6.71, 1.5, 4.81], [7.52, 9.93, 0.71], [9.27, 2.75, 2.91], [10.47, 5.13, 6.97], [4.03, 2.26, 0.6], [1.85, 10.36, 5.3]]}}, "density": {"method": "The volume that VASP's r²SCAN gave after the learned potential's quench.", "known_error": "Against 31 measured amorphous metals it was 3% high on average, and its root-mean-square error in a change was 9%.", "g_per_cm3": 9.38}}